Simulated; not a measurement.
{"material": "amorphous Pr₀.₅Si₀.₅O₁.₀₇N₀.₄₆ on GaN", "family": "amorphous insulators on GaN and silicon carbide", "design": {"channel": "GaN", "host": "Si", "guest": "Pr", "share": 0.5, "nitrogen": 0.3}, "what": "one periodic stack of amorphous Pr₀.₅Si₀.₅O₁.₀₇N₀.₄₆ and GaN(0001), with two interfaces", "formula": "Ga120Pr22H18N142O53Si22", "method": "Quenched from the melt with the learned potential PET-MAD, and partly relaxed in r²SCAN (our DFT code) with the channel's inner planes held. The barriers use this stack's line-up, HSE06 edges for the channel, and dielectric-dependent PBE0 edges for the vibrating glass. The channel is two mirrored halves, whose backs are capped with hydrogen and face each other across a gap.", "check_against_measurements": {"summary": "Barriers for holes were compared with 18 photoemission values from three groups, mostly of simple oxides on GaN. A change of insulator within one group's values was 0.63 eV off, against 1.03 eV for predicting no change, but among the metal oxides alone it was hardly better than predicting no change. Barriers for electrons failed the same check (1.6 eV off, no better than no change), and oxynitrides, the interface's own dipole and the other properties are unchecked.", "properties": {"barrier for holes": {"bar": "missed, with an error in a change of 0.63 eV, where 0.5 was allowed and predicting no change gives 1.03", "least_change_taken_as_resolved": "0.65 eV"}}, "failed": {"barrier for electrons": "an error in a change of 1.63 eV, against a bar of 0.50 and 1.60 for predicting no change"}}, "known_limit": "Against 12 measured cases on GaN and SiC, ten of this method's conduction edges were within about 0.8 eV, as often high as low. MgO's was about 3 eV too low, and that of an oxide of Al and Ti 1.5 eV too high. So a change in the barrier for electrons between insulators was no better than predicting none. Where our DFT code holds a lanthanide's 4f shell in the core, it uses pslibrary's PAW files with an added f projector. That projector was set by agreement with VASP, so a repeat in VASP isn't wholly independent.", "caveats": ["The learned potential treated Pr as La. DFT has Pr with its 4f shell in the core, so the edges leave out any 4f levels.", "By our own rule, a cell is partly crystallised if its cations' strongest Bragg peak is over half a perfect crystal's. Glassy ones have 0.15 to 0.4 of it, and some lie between.", "The hybrid's gaps of these glasses can miss those of real films by about 2 eV either way. Silica's is 9.9 eV against a measured 8.9 (Afanas'ev and Stesmans, 2000), and MgO's barriers on GaN are 2.3 eV for holes and 0.1 for electrons, against a measured 1.2 and 2.8 (Supardan and colleagues, 2019)."], "against_photoemission": "This very pair wasn't compared. In the check's SiO₂ on GaN, the barrier for holes is within 0.1 eV of the median of 2 series of measurements (whose values span 1.2 eV). Nitrogen moves the valence edge, and this design may miss by another amount.", "quench_ps": 13.8, "partly_crystallised": false, "strongest_bragg_peak_of_the_cations": 0.258, "barriers_ev": {"electrons": 2.61, "holes": -0.766}, "r2scan_gap_at_one_k_point_ev": 0.81, "largest_force_left_ev_angstrom": 0.303, "structure_from_learned_potential": {"lattice_angstrom": [[9.567, 5.524, 0.0], [-9.567, 5.524, 0.0], [0.0, 0.0, 47.126]], "sites_fractional": [["Ga", 0.0032, 0.5089, 0.5975], ["Ga", 0.1669, 0.8353, 0.5962], ["Ga", 0.9993, 1.0, 0.588], ["Ga", 0.1733, 0.3405, 0.5976], ["Ga", 0.3323, 0.6652, 0.5947], ["Ga", 0.3403, 0.1643, 0.5932], ["Ga", 0.4961, 0.4969, 0.5942], ["Ga", 0.6636, 0.8266, 0.5945], ["Ga", 0.5029, 0.996, 0.5949], ["Ga", 0.6666, 0.3309, 0.5969], ["Ga", 0.8275, 0.661, 0.5904], ["Ga", 0.8337, 0.173, 0.5966], ["N", 0.1665, 0.67, 0.5817], ["N", 0.3334, 0.9957, 0.5808], ["N", 0.1692, 0.169, 0.5841], ["N", 0.3314, 0.4971, 0.5805], ["N", 0.5018, 0.8304, 0.5811], ["N", 0.5028, 0.3343, 0.5813], ["N", 0.6622, 0.6642, 0.5796], ["N", 0.8313, 0.001, 0.5832], ["N", 0.6687, 0.1671, 0.5814], ["N", 0.8328, 0.495, 0.5817], ["N", 0.9982, 0.8324, 0.5812], ["N", 0.0051, 0.338, 0.5842], ["Ga", 0.1664, 0.6667, 0.5405], ["Ga", 0.3335, 0.9985, 0.5399], ["Ga", 0.1693, 0.1698, 0.5397], ["Ga", 0.3332, 0.4999, 0.5398], ["Ga", 0.4996, 0.8329, 0.54], ["Ga", 0.5019, 0.3345, 0.54], ["Ga", 0.665, 0.6662, 0.539], ["Ga", 0.8306, 0.0003, 0.5397], ["Ga", 0.6666, 0.167, 0.5404], ["Ga", 0.8332, 0.4971, 0.5401], ["Ga", 0.0009, 0.8319, 0.539], ["Ga", 0.0012, 0.3348, 0.5414], ["N", 0.0, 0.5, 0.5267], ["N", 0.1667, 0.8333, 0.5267], ["N", 0.0, 0.0, 0.5267], ["N", 0.1667, 0.3333, 0.5267], ["N", 0.3333, 0.6667, 0.5267], ["N", 0.3333, 0.1667, 0.5267], ["N", 0.5, 0.5, 0.5267], ["N", 0.6667, 0.8333, 0.5267], ["N", 0.5, 0.0, 0.5267], ["N", 0.6667, 0.3333, 0.5267], ["N", 0.8333, 0.6667, 0.5267], ["N", 0.8333, 0.1667, 0.5267], ["Ga", 0.0, 0.5, 0.4852], ["Ga", 0.1667, 0.8333, 0.4852], ["Ga", 0.0, 0.0, 0.4852], ["Ga", 0.1667, 0.3333, 0.4852], ["Ga", 0.3333, 0.6667, 0.4852], ["Ga", 0.3333, 0.1667, 0.4852], ["Ga", 0.5, 0.5, 0.4852], ["Ga", 0.6667, 0.8333, 0.4852], ["Ga", 0.5, 0.0, 0.4852], ["Ga", 0.6667, 0.3333, 0.4852], ["Ga", 0.8333, 0.6667, 0.4852], ["Ga", 0.8333, 0.1667, 0.4852], ["N", 0.1667, 0.6667, 0.4716], ["N", 0.3333, 1.0, 0.4716], ["N", 0.1667, 0.1667, 0.4716], ["N", 0.3333, 0.5, 0.4716], ["N", 0.5, 0.8333, 0.4716], ["N", 0.5, 0.3333, 0.4716], ["N", 0.6667, 0.6667, 0.4716], ["N", 0.8333, 1.0, 0.4716], ["N", 0.6667, 0.1667, 0.4716], ["N", 0.8333, 0.5, 0.4716], ["N", 0.0, 0.8333, 0.4716], ["N", 1.0, 0.3333, 0.4716], ["Ga", 0.1667, 0.6667, 0.43], ["Ga", 0.3333, 1.0, 0.43], ["Ga", 0.1667, 0.1667, 0.43], ["Ga", 0.3333, 0.5, 0.43], ["Ga", 0.5, 0.8333, 0.43], ["Ga", 0.5, 0.3333, 0.43], ["Ga", 0.6667, 0.6667, 0.43], ["Ga", 0.8333, 1.0, 0.43], ["Ga", 0.6667, 0.1667, 0.43], ["Ga", 0.8333, 0.5, 0.43], ["Ga", 0.0, 0.8333, 0.43], ["Ga", 1.0, 0.3333, 0.43], ["N", 0.0, 0.5, 0.4165], ["N", 0.1667, 0.8333, 0.4165], ["N", 0.0, 0.0, 0.4165], ["N", 0.1667, 0.3333, 0.4165], ["N", 0.3333, 0.6667, 0.4165], ["N", 0.3333, 0.1667, 0.4165], ["N", 0.5, 0.5, 0.4165], ["N", 0.6667, 0.8333, 0.4165], ["N", 0.5, 0.0, 0.4165], ["N", 0.6667, 0.3333, 0.4165], ["N", 0.8333, 0.6667, 0.4165], ["N", 0.8333, 0.1667, 0.4165], ["Ga", 0.0, 0.5, 0.3749], ["Ga", 0.1667, 0.8333, 0.3749], ["Ga", 0.0, 0.0, 0.3749], ["Ga", 0.1667, 0.3333, 0.3749], ["Ga", 0.3333, 0.6667, 0.3749], ["Ga", 0.3333, 0.1667, 0.3749], ["Ga", 0.5, 0.5, 0.3749], ["Ga", 0.6667, 0.8333, 0.3749], ["Ga", 0.5, 0.0, 0.3749], ["Ga", 0.6667, 0.3333, 0.3749], ["Ga", 0.8333, 0.6667, 0.3749], ["Ga", 0.8333, 0.1667, 0.3749], ["N", 0.1667, 0.6667, 0.3613], ["N", 0.3333, 1.0, 0.3613], ["N", 0.1667, 0.1667, 0.3613], ["N", 0.3333, 0.5, 0.3613], ["N", 0.5, 0.8333, 0.3613], ["N", 0.5, 0.3333, 0.3613], ["N", 0.6667, 0.6667, 0.3613], ["N", 0.8333, 1.0, 0.3613], ["N", 0.6667, 0.1667, 0.3613], ["N", 0.8333, 0.5, 0.3613], ["N", 0.0, 0.8333, 0.3613], ["N", 1.0, 0.3333, 0.3613], ["H", 0.3333, 1.0, 0.3397], ["H", 0.1667, 0.1667, 0.3397], ["H", 0.3333, 0.5, 0.3397], ["H", 0.5, 0.8333, 0.3397], ["H", 0.6667, 0.6667, 0.3397], ["H", 0.6667, 0.1667, 0.3397], ["H", 0.8333, 0.5, 0.3397], ["H", 0.0, 0.8333, 0.3397], ["H", 1.0, 0.3333, 0.3397], ["Ga", 0.0024, 0.5026, 0.9989], ["Ga", 0.1671, 0.8316, 0.9941], ["Ga", 0.9997, 0.9979, 0.998], ["Ga", 0.1669, 0.3343, 0.0019], ["Ga", 0.3326, 0.6653, 0.0], ["Ga", 0.3313, 0.1657, 0.0085], ["Ga", 0.4977, 0.4962, 0.9996], ["Ga", 0.6666, 0.833, 0.0042], ["Ga", 0.5055, 0.9981, 0.9985], ["Ga", 0.6613, 0.3297, 0.9971], ["Ga", 0.8335, 0.6671, 0.007], ["Ga", 0.8359, 0.1667, 0.0019], ["N", 0.1676, 0.6692, 0.0124], ["N", 0.3333, 0.9972, 0.0113], ["N", 0.164, 0.1652, 0.0147], ["N", 0.3326, 0.4992, 0.0143], ["N", 0.4967, 0.8321, 0.0146], ["N", 0.4999, 0.3327, 0.0144], ["N", 0.666, 0.6637, 0.0153], ["N", 0.8358, 0.9991, 0.0146], ["N", 0.6679, 0.1684, 0.0129], ["N", 0.8309, 0.4965, 0.012], ["N", 0.0033, 0.8339, 0.0127], ["N", 0.0003, 0.3374, 0.014], ["Ga", 0.1671, 0.6673, 0.0542], ["Ga", 0.3332, 0.9966, 0.055], ["Ga", 0.1644, 0.1665, 0.0564], ["Ga", 0.3334, 0.5004, 0.0554], ["Ga", 0.4986, 0.833, 0.0556], ["Ga", 0.5023, 0.3355, 0.056], ["Ga", 0.6655, 0.6661, 0.0566], ["Ga", 0.8343, 0.0002, 0.0557], ["Ga", 0.6666, 0.1668, 0.0546], ["Ga", 0.8332, 0.4975, 0.0552], ["Ga", 0.0029, 0.8357, 0.055], ["Ga", 0.0, 0.3344, 0.0554], ["N", 0.0, 0.5, 0.0687], ["N", 0.1667, 0.8333, 0.0687], ["N", 0.0, 0.0, 0.0687], ["N", 0.1667, 0.3333, 0.0687], ["N", 0.3333, 0.6667, 0.0687], ["N", 0.3333, 0.1667, 0.0687], ["N", 0.5, 0.5, 0.0687], ["N", 0.6667, 0.8333, 0.0687], ["N", 0.5, 0.0, 0.0687], ["N", 0.6667, 0.3333, 0.0687], ["N", 0.8333, 0.6667, 0.0687], ["N", 0.8333, 0.1667, 0.0687], ["Ga", 0.0, 0.5, 0.1102], ["Ga", 0.1667, 0.8333, 0.1102], ["Ga", 0.0, 0.0, 0.1102], ["Ga", 0.1667, 0.3333, 0.1102], ["Ga", 0.3333, 0.6667, 0.1102], ["Ga", 0.3333, 0.1667, 0.1102], ["Ga", 0.5, 0.5, 0.1102], ["Ga", 0.6667, 0.8333, 0.1102], ["Ga", 0.5, 0.0, 0.1102], ["Ga", 0.6667, 0.3333, 0.1102], ["Ga", 0.8333, 0.6667, 0.1102], ["Ga", 0.8333, 0.1667, 0.1102], ["N", 0.1667, 0.6667, 0.1238], ["N", 0.3333, 1.0, 0.1238], ["N", 0.1667, 0.1667, 0.1238], ["N", 0.3333, 0.5, 0.1238], ["N", 0.5, 0.8333, 0.1238], ["N", 0.5, 0.3333, 0.1238], ["N", 0.6667, 0.6667, 0.1238], ["N", 0.8333, 1.0, 0.1238], ["N", 0.6667, 0.1667, 0.1238], ["N", 0.8333, 0.5, 0.1238], ["N", 0.0, 0.8333, 0.1238], ["N", 1.0, 0.3333, 0.1238], ["Ga", 0.1667, 0.6667, 0.1653], ["Ga", 0.3333, 1.0, 0.1653], ["Ga", 0.1667, 0.1667, 0.1653], ["Ga", 0.3333, 0.5, 0.1653], ["Ga", 0.5, 0.8333, 0.1653], ["Ga", 0.5, 0.3333, 0.1653], ["Ga", 0.6667, 0.6667, 0.1653], ["Ga", 0.8333, 1.0, 0.1653], ["Ga", 0.6667, 0.1667, 0.1653], ["Ga", 0.8333, 0.5, 0.1653], ["Ga", 0.0, 0.8333, 0.1653], ["Ga", 1.0, 0.3333, 0.1653], ["N", 0.0, 0.5, 0.1789], ["N", 0.1667, 0.8333, 0.1789], ["N", 0.0, 0.0, 0.1789], ["N", 0.1667, 0.3333, 0.1789], ["N", 0.3333, 0.6667, 0.1789], ["N", 0.3333, 0.1667, 0.1789], ["N", 0.5, 0.5, 0.1789], ["N", 0.6667, 0.8333, 0.1789], ["N", 0.5, 0.0, 0.1789], ["N", 0.6667, 0.3333, 0.1789], ["N", 0.8333, 0.6667, 0.1789], ["N", 0.8333, 0.1667, 0.1789], ["Ga", 0.0, 0.5, 0.2204], ["Ga", 0.1667, 0.8333, 0.2204], ["Ga", 0.0, 0.0, 0.2204], ["Ga", 0.1667, 0.3333, 0.2204], ["Ga", 0.3333, 0.6667, 0.2204], ["Ga", 0.3333, 0.1667, 0.2204], ["Ga", 0.5, 0.5, 0.2204], ["Ga", 0.6667, 0.8333, 0.2204], ["Ga", 0.5, 0.0, 0.2204], ["Ga", 0.6667, 0.3333, 0.2204], ["Ga", 0.8333, 0.6667, 0.2204], ["Ga", 0.8333, 0.1667, 0.2204], ["N", 0.1667, 0.6667, 0.234], ["N", 0.3333, 1.0, 0.234], ["N", 0.1667, 0.1667, 0.234], ["N", 0.3333, 0.5, 0.234], ["N", 0.5, 0.8333, 0.234], ["N", 0.5, 0.3333, 0.234], ["N", 0.6667, 0.6667, 0.234], ["N", 0.8333, 1.0, 0.234], ["N", 0.6667, 0.1667, 0.234], ["N", 0.8333, 0.5, 0.234], ["N", 0.0, 0.8333, 0.234], ["N", 1.0, 0.3333, 0.234], ["H", 0.3333, 1.0, 0.2557], ["H", 0.1667, 0.1667, 0.2557], ["H", 0.3333, 0.5, 0.2557], ["H", 0.5, 0.8333, 0.2557], ["H", 0.6667, 0.6667, 0.2557], ["H", 0.6667, 0.1667, 0.2557], ["H", 0.8333, 0.5, 0.2557], ["H", 0.0, 0.8333, 0.2557], ["H", 1.0, 0.3333, 0.2557], ["N", 0.5112, 0.9994, 0.6346], ["Si", 0.6563, 0.6429, 0.6442], ["N", 0.7356, 0.8942, 0.8841], ["O", 0.9852, 0.4653, 0.8567], ["O", 0.4758, 0.7279, 0.7513], ["O", 0.4233, 0.1487, 0.8399], ["O", 0.1389, 0.1045, 0.7974], ["O", 0.2101, 0.5701, 0.7839], ["N", 0.1036, 0.7162, 0.7094], ["O", 0.9911, 0.1067, 0.6734], ["O", 0.097, 0.8975, 0.7533], ["N", 0.9978, 0.189, 0.9138], ["N", 0.6789, 0.7342, 0.7895], ["Pr", 0.6638, 0.5087, 0.9264], ["Si", 0.1587, 0.8857, 0.7224], ["Si", 0.2909, 0.6679, 0.8117], ["O", 0.4523, 0.7947, 0.8025], ["O", 0.6937, 0.6295, 0.6766], ["Pr", 0.5971, 0.6919, 0.7158], ["O", 0.2437, 0.3676, 0.7488], ["N", 0.0173, 0.0248, 0.9588], ["Si", 0.0088, 0.1675, 0.9489], ["O", 0.1473, 0.1895, 0.8489], ["O", 0.3541, 0.6521, 0.9602], ["Pr", 0.9547, 0.7002, 0.6654], ["Si", 0.9545, 0.5521, 0.8818], ["Pr", 0.6306, 0.3623, 0.7049], ["Si", 0.0848, 0.0428, 0.8303], ["O", 0.3752, 0.5603, 0.683], ["N", 0.5081, 0.5196, 0.9609], ["O", 0.9838, 0.5129, 0.7482], ["Pr", 0.8986, 0.1195, 0.8662], ["Pr", 0.3069, 0.0322, 0.7829], ["O", 0.9313, 0.7125, 0.8094], ["Pr", 0.7119, 0.9949, 0.6645], ["O", 0.5272, 0.0062, 0.9597], ["O", 0.5029, 0.8973, 0.6935], ["Si", 0.4822, 0.0273, 0.7077], ["O", 0.809, 0.9054, 0.705], ["Pr", 0.229, 0.6125, 0.738], ["N", 0.5389, 0.6086, 0.8667], ["Si", 0.6702, 0.2872, 0.8865], ["O", 0.6404, 0.1375, 0.7187], ["Pr", 0.15, 0.3401, 0.8045], ["O", 0.0169, 0.5263, 0.9591], ["O", 0.0412, 0.1123, 0.728], ["Si", 0.3702, 0.5933, 0.8638], ["Pr", 0.9055, 0.9463, 0.7761], ["N", 0.1587, 0.8235, 0.9544], ["Si", 0.0795, 0.2694, 0.7369], ["O", 0.9273, 0.258, 0.8246], ["Pr", 0.4412, 0.1255, 0.9346], ["Si", 0.9757, 0.0057, 0.7003], ["O", 0.0722, 0.3638, 0.7121], ["Si", 0.5736, 0.8018, 0.7801], ["O", 0.0787, 0.6246, 0.9077], ["O", 0.8443, 0.183, 0.6359], ["O", 0.3679, 0.2871, 0.7107], ["O", 0.9027, 0.6792, 0.9344], ["Pr", 0.6977, 0.0004, 0.9307], ["O", 0.8655, 0.1615, 0.9633], ["O", 0.9718, 0.6883, 0.8633], ["O", 0.787, 0.6393, 0.6285], ["Si", 0.9447, 0.5815, 0.7226], ["Pr", 0.1656, 0.4601, 0.9239], ["N", 0.3003, 0.5442, 0.8316], ["Pr", 0.3114, 0.8077, 0.6612], ["O", 0.2138, 0.3679, 0.6393], ["O", 0.6791, 0.3549, 0.7488], ["N", 0.0891, 0.9454, 0.6951], ["O", 0.586, 0.4018, 0.8228], ["O", 0.9857, 0.2378, 0.765], ["Pr", 0.4009, 0.3383, 0.8617], ["N", 0.5286, 0.3035, 0.8964], ["O", 0.5497, 0.7017, 0.9201], ["Si", 0.8655, 0.3593, 0.8334], ["O", 0.6236, 0.3253, 0.9593], ["Pr", 0.2512, 0.1714, 0.6714], ["O", 0.3679, 0.1541, 0.6317], ["N", 0.2055, 0.746, 0.8254], ["N", 0.3283, 0.65, 0.6338], ["O", 0.5288, 0.4923, 0.7415], ["Si", 0.5044, 0.143, 0.6454], ["Pr", 0.3463, 0.9306, 0.8633], ["Si", 0.0411, 0.6655, 0.9415], ["O", 0.1421, 0.3138, 0.9628], ["N", 0.9087, 0.9707, 0.8283], ["Pr", 0.7517, 0.2108, 0.7662], ["O", 0.6321, 0.1363, 0.9027], ["Pr", 0.0457, 0.9222, 0.9181], ["O", 0.8285, 0.6282, 0.7288], ["Si", 0.5066, 0.6655, 0.9531], ["O", 0.999, 0.5304, 0.6365], ["N", 0.3371, 0.96, 0.7286], ["Si", 0.3822, 0.346, 0.7427], ["Si", 0.5774, 0.2492, 0.8257], ["O", 0.5663, 0.1613, 0.7972], ["O", 0.264, 0.0028, 0.9017], ["N", 0.4955, 0.5164, 0.6346], ["Si", 0.5733, 0.7563, 0.8865], ["O", 0.1457, 0.8399, 0.6349], ["N", 0.1449, 0.9355, 0.8389], ["Si", 0.0631, 0.762, 0.8312], ["O", 0.2773, 0.4565, 0.8849], ["O", 0.6393, 0.8119, 0.9657], ["Pr", 0.0023, 0.3667, 0.6648], ["O", 0.6802, 0.8021, 0.6353], ["Si", 0.357, 0.5292, 0.6488], ["Pr", 0.7357, 0.5343, 0.7789], ["O", 0.6902, 0.9649, 0.7717], ["N", 0.4598, 0.1216, 0.6802], ["O", 0.8355, 0.4111, 0.8039], ["N", 0.8086, 0.4389, 0.8977], ["O", 0.381, 0.2489, 0.7675], ["N", 0.4207, 0.7571, 0.8776], ["Pr", 0.7544, 0.7345, 0.8391], ["O", 0.6398, 0.2938, 0.6361], ["O", 0.8824, 0.4784, 0.6934], ["N", 0.7037, 0.263, 0.8505]]}, "structure_after_r2scan": {"lattice_angstrom": [[9.567, 5.524, 0.0], [-9.567, 5.524, 0.0], [0.0, 0.0, 47.126]], "sites_fractional": [["Ga", 0.0026, 0.5095, 0.5981], ["Ga", 0.1655, 0.8342, 0.5971], ["Ga", 0.9976, 0.9993, 0.589], ["Ga", 0.1727, 0.3404, 0.5981], ["Ga", 0.3304, 0.6647, 0.5942], ["Ga", 0.338, 0.1639, 0.5946], ["Ga", 0.4955, 0.4984, 0.5958], ["Ga", 0.6624, 0.8293, 0.5934], ["Ga", 0.5013, 0.9956, 0.5959], ["Ga", 0.664, 0.3293, 0.598], ["Ga", 0.8253, 0.6607, 0.5916], ["Ga", 0.8323, 0.1728, 0.5976], ["N", 0.1644, 0.6699, 0.5813], ["N", 0.3319, 0.9964, 0.5812], ["N", 0.1678, 0.1684, 0.584], ["N", 0.3314, 0.4961, 0.5806], ["N", 0.4997, 0.8314, 0.5807], ["N", 0.5011, 0.3346, 0.5822], ["N", 0.6608, 0.6643, 0.5797], ["N", 0.8314, 0.0027, 0.5826], ["N", 0.6677, 0.1674, 0.5818], ["N", 0.8302, 0.4946, 0.5823], ["N", 0.9963, 0.8316, 0.5815], ["N", 0.0043, 0.338, 0.5844], ["Ga", 0.1659, 0.6668, 0.5407], ["Ga", 0.3333, 0.9986, 0.5405], ["Ga", 0.1692, 0.1697, 0.5403], ["Ga", 0.3334, 0.4996, 0.5401], ["Ga", 0.4992, 0.8333, 0.54], ["Ga", 0.5017, 0.3346, 0.5408], ["Ga", 0.6647, 0.6658, 0.5393], ["Ga", 0.8312, 0.001, 0.54], ["Ga", 0.6665, 0.1671, 0.5409], ["Ga", 0.8328, 0.4971, 0.5408], ["Ga", 0.0007, 0.8318, 0.5396], ["Ga", 0.0012, 0.3349, 0.5419], ["N", 0.0, 0.5, 0.5267], ["N", 0.1667, 0.8333, 0.5267], ["N", 0.0, 0.0, 0.5267], ["N", 0.1667, 0.3333, 0.5267], ["N", 0.3333, 0.6667, 0.5267], ["N", 0.3333, 0.1667, 0.5267], ["N", 0.5, 0.5, 0.5267], ["N", 0.6667, 0.8333, 0.5267], ["N", 0.5, 0.0, 0.5267], ["N", 0.6667, 0.3333, 0.5267], ["N", 0.8333, 0.6667, 0.5267], ["N", 0.8333, 0.1667, 0.5267], ["Ga", 0.0, 0.5, 0.4852], ["Ga", 0.1667, 0.8333, 0.4852], ["Ga", 0.0, 0.0, 0.4852], ["Ga", 0.1667, 0.3333, 0.4852], ["Ga", 0.3333, 0.6667, 0.4852], ["Ga", 0.3333, 0.1667, 0.4852], ["Ga", 0.5, 0.5, 0.4852], ["Ga", 0.6667, 0.8333, 0.4852], ["Ga", 0.5, 0.0, 0.4852], ["Ga", 0.6667, 0.3333, 0.4852], ["Ga", 0.8333, 0.6667, 0.4852], ["Ga", 0.8333, 0.1667, 0.4852], ["N", 0.1667, 0.6667, 0.4716], ["N", 0.3333, 1.0, 0.4716], ["N", 0.1667, 0.1667, 0.4716], ["N", 0.3333, 0.5, 0.4716], ["N", 0.5, 0.8333, 0.4716], ["N", 0.5, 0.3333, 0.4716], ["N", 0.6667, 0.6667, 0.4716], ["N", 0.8333, 1.0, 0.4716], ["N", 0.6667, 0.1667, 0.4716], ["N", 0.8333, 0.5, 0.4716], ["N", 0.0, 0.8333, 0.4716], ["N", 1.0, 0.3333, 0.4716], ["Ga", 0.1667, 0.6667, 0.43], ["Ga", 0.3333, 1.0, 0.43], ["Ga", 0.1667, 0.1667, 0.43], ["Ga", 0.3333, 0.5, 0.43], ["Ga", 0.5, 0.8333, 0.43], ["Ga", 0.5, 0.3333, 0.43], ["Ga", 0.6667, 0.6667, 0.43], ["Ga", 0.8333, 1.0, 0.43], ["Ga", 0.6667, 0.1667, 0.43], ["Ga", 0.8333, 0.5, 0.43], ["Ga", 0.0, 0.8333, 0.43], ["Ga", 1.0, 0.3333, 0.43], ["N", 0.0, 0.5, 0.4165], ["N", 0.1667, 0.8333, 0.4165], ["N", 0.0, 0.0, 0.4165], ["N", 0.1667, 0.3333, 0.4165], ["N", 0.3333, 0.6667, 0.4165], ["N", 0.3333, 0.1667, 0.4165], ["N", 0.5, 0.5, 0.4165], ["N", 0.6667, 0.8333, 0.4165], ["N", 0.5, 0.0, 0.4165], ["N", 0.6667, 0.3333, 0.4165], ["N", 0.8333, 0.6667, 0.4165], ["N", 0.8333, 0.1667, 0.4165], ["Ga", 0.0, 0.5, 0.3749], ["Ga", 0.1667, 0.8333, 0.3749], ["Ga", 0.0, 0.0, 0.3749], ["Ga", 0.1667, 0.3333, 0.3749], ["Ga", 0.3333, 0.6667, 0.3749], ["Ga", 0.3333, 0.1667, 0.3749], ["Ga", 0.5, 0.5, 0.3749], ["Ga", 0.6667, 0.8333, 0.3749], ["Ga", 0.5, 0.0, 0.3749], ["Ga", 0.6667, 0.3333, 0.3749], ["Ga", 0.8333, 0.6667, 0.3749], ["Ga", 0.8333, 0.1667, 0.3749], ["N", 0.1667, 0.6667, 0.3613], ["N", 0.3333, 1.0, 0.3613], ["N", 0.1667, 0.1667, 0.3613], ["N", 0.3333, 0.5, 0.3613], ["N", 0.5, 0.8333, 0.3613], ["N", 0.5, 0.3333, 0.3613], ["N", 0.6667, 0.6667, 0.3613], ["N", 0.8333, 1.0, 0.3613], ["N", 0.6667, 0.1667, 0.3613], ["N", 0.8333, 0.5, 0.3613], ["N", 0.0, 0.8333, 0.3613], ["N", 1.0, 0.3333, 0.3613], ["H", 0.3333, 1.0, 0.3397], ["H", 0.1667, 0.1667, 0.3397], ["H", 0.3333, 0.5, 0.3397], ["H", 0.5, 0.8333, 0.3397], ["H", 0.6667, 0.6667, 0.3397], ["H", 0.6667, 0.1667, 0.3397], ["H", 0.8333, 0.5, 0.3397], ["H", 0.0, 0.8333, 0.3397], ["H", 1.0, 0.3333, 0.3397], ["Ga", 0.0027, 0.5015, 0.9989], ["Ga", 0.1657, 0.8294, 0.994], ["Ga", 0.0004, 0.9984, 0.9976], ["Ga", 0.1679, 0.335, 0.0011], ["Ga", 0.3341, 0.6657, 0.9988], ["Ga", 0.3323, 0.1665, 0.0075], ["Ga", 0.499, 0.4978, 0.999], ["Ga", 0.6673, 0.8344, 0.0031], ["Ga", 0.5062, 0.9986, 0.9971], ["Ga", 0.6601, 0.3297, 0.9961], ["Ga", 0.8333, 0.6674, 0.0055], ["Ga", 0.8359, 0.1667, 0.0013], ["N", 0.1689, 0.6682, 0.0124], ["N", 0.3335, 0.9973, 0.0111], ["N", 0.165, 0.1662, 0.0145], ["N", 0.333, 0.4998, 0.014], ["N", 0.4972, 0.8328, 0.0142], ["N", 0.5001, 0.3337, 0.0143], ["N", 0.6673, 0.6659, 0.0152], ["N", 0.8361, 0.9996, 0.0145], ["N", 0.6682, 0.169, 0.0125], ["N", 0.831, 0.4969, 0.0118], ["N", 0.0031, 0.8341, 0.0127], ["N", 0.001, 0.3368, 0.0139], ["Ga", 0.1676, 0.6672, 0.0538], ["Ga", 0.3334, 0.9967, 0.0543], ["Ga", 0.1647, 0.1668, 0.0558], ["Ga", 0.3333, 0.5006, 0.0548], ["Ga", 0.4985, 0.8331, 0.055], ["Ga", 0.5021, 0.3355, 0.0556], ["Ga", 0.6659, 0.6666, 0.056], ["Ga", 0.8342, 0.0001, 0.0552], ["Ga", 0.6665, 0.1669, 0.054], ["Ga", 0.8329, 0.4978, 0.0546], ["Ga", 0.0023, 0.8352, 0.0546], ["Ga", 0.0001, 0.3343, 0.055], ["N", 0.0, 0.5, 0.0687], ["N", 0.1667, 0.8333, 0.0687], ["N", 0.0, 0.0, 0.0687], ["N", 0.1667, 0.3333, 0.0687], ["N", 0.3333, 0.6667, 0.0687], ["N", 0.3333, 0.1667, 0.0687], ["N", 0.5, 0.5, 0.0687], ["N", 0.6667, 0.8333, 0.0687], ["N", 0.5, 0.0, 0.0687], ["N", 0.6667, 0.3333, 0.0687], ["N", 0.8333, 0.6667, 0.0687], ["N", 0.8333, 0.1667, 0.0687], ["Ga", 0.0, 0.5, 0.1102], ["Ga", 0.1667, 0.8333, 0.1102], ["Ga", 0.0, 0.0, 0.1102], ["Ga", 0.1667, 0.3333, 0.1102], ["Ga", 0.3333, 0.6667, 0.1102], ["Ga", 0.3333, 0.1667, 0.1102], ["Ga", 0.5, 0.5, 0.1102], ["Ga", 0.6667, 0.8333, 0.1102], ["Ga", 0.5, 0.0, 0.1102], ["Ga", 0.6667, 0.3333, 0.1102], ["Ga", 0.8333, 0.6667, 0.1102], ["Ga", 0.8333, 0.1667, 0.1102], ["N", 0.1667, 0.6667, 0.1238], ["N", 0.3333, 1.0, 0.1238], ["N", 0.1667, 0.1667, 0.1238], ["N", 0.3333, 0.5, 0.1238], ["N", 0.5, 0.8333, 0.1238], ["N", 0.5, 0.3333, 0.1238], ["N", 0.6667, 0.6667, 0.1238], ["N", 0.8333, 1.0, 0.1238], ["N", 0.6667, 0.1667, 0.1238], ["N", 0.8333, 0.5, 0.1238], ["N", 0.0, 0.8333, 0.1238], ["N", 1.0, 0.3333, 0.1238], ["Ga", 0.1667, 0.6667, 0.1653], ["Ga", 0.3333, 1.0, 0.1653], ["Ga", 0.1667, 0.1667, 0.1653], ["Ga", 0.3333, 0.5, 0.1653], ["Ga", 0.5, 0.8333, 0.1653], ["Ga", 0.5, 0.3333, 0.1653], ["Ga", 0.6667, 0.6667, 0.1653], ["Ga", 0.8333, 1.0, 0.1653], ["Ga", 0.6667, 0.1667, 0.1653], ["Ga", 0.8333, 0.5, 0.1653], ["Ga", 0.0, 0.8333, 0.1653], ["Ga", 1.0, 0.3333, 0.1653], ["N", 0.0, 0.5, 0.1789], ["N", 0.1667, 0.8333, 0.1789], ["N", 0.0, 0.0, 0.1789], ["N", 0.1667, 0.3333, 0.1789], ["N", 0.3333, 0.6667, 0.1789], ["N", 0.3333, 0.1667, 0.1789], ["N", 0.5, 0.5, 0.1789], ["N", 0.6667, 0.8333, 0.1789], ["N", 0.5, 0.0, 0.1789], ["N", 0.6667, 0.3333, 0.1789], ["N", 0.8333, 0.6667, 0.1789], ["N", 0.8333, 0.1667, 0.1789], ["Ga", 0.0, 0.5, 0.2204], ["Ga", 0.1667, 0.8333, 0.2204], ["Ga", 0.0, 0.0, 0.2204], ["Ga", 0.1667, 0.3333, 0.2204], ["Ga", 0.3333, 0.6667, 0.2204], ["Ga", 0.3333, 0.1667, 0.2204], ["Ga", 0.5, 0.5, 0.2204], ["Ga", 0.6667, 0.8333, 0.2204], ["Ga", 0.5, 0.0, 0.2204], ["Ga", 0.6667, 0.3333, 0.2204], ["Ga", 0.8333, 0.6667, 0.2204], ["Ga", 0.8333, 0.1667, 0.2204], ["N", 0.1667, 0.6667, 0.234], ["N", 0.3333, 1.0, 0.234], ["N", 0.1667, 0.1667, 0.234], ["N", 0.3333, 0.5, 0.234], ["N", 0.5, 0.8333, 0.234], ["N", 0.5, 0.3333, 0.234], ["N", 0.6667, 0.6667, 0.234], ["N", 0.8333, 1.0, 0.234], ["N", 0.6667, 0.1667, 0.234], ["N", 0.8333, 0.5, 0.234], ["N", 0.0, 0.8333, 0.234], ["N", 1.0, 0.3333, 0.234], ["H", 0.3333, 1.0, 0.2557], ["H", 0.1667, 0.1667, 0.2557], ["H", 0.3333, 0.5, 0.2557], ["H", 0.5, 0.8333, 0.2557], ["H", 0.6667, 0.6667, 0.2557], ["H", 0.6667, 0.1667, 0.2557], ["H", 0.8333, 0.5, 0.2557], ["H", 0.0, 0.8333, 0.2557], ["H", 1.0, 0.3333, 0.2557], ["N", 0.5061, 0.9958, 0.6353], ["Si", 0.6567, 0.6599, 0.6445], ["N", 0.7417, 0.8995, 0.884], ["O", 0.9845, 0.4666, 0.856], ["O", 0.4812, 0.7383, 0.7496], ["O", 0.4258, 0.1454, 0.8397], ["O", 0.1459, 0.1094, 0.7956], ["O", 0.2166, 0.5678, 0.7829], ["N", 0.1024, 0.7052, 0.7084], ["O", 0.9657, 0.0773, 0.6733], ["O", 0.0881, 0.886, 0.7527], ["N", 0.9967, 0.1918, 0.9137], ["N", 0.6894, 0.7401, 0.7844], ["Pr", 0.6576, 0.5061, 0.9242], ["Si", 0.1547, 0.8733, 0.7224], ["Si", 0.2942, 0.6618, 0.8112], ["O", 0.4585, 0.7869, 0.8027], ["O", 0.7061, 0.6804, 0.6768], ["Pr", 0.6293, 0.6934, 0.7227], ["O", 0.2523, 0.3743, 0.7483], ["N", 0.0201, 0.0257, 0.9586], ["Si", 0.011, 0.1678, 0.9484], ["O", 0.1555, 0.1902, 0.8473], ["O", 0.3574, 0.6534, 0.9593], ["Pr", 0.9506, 0.6974, 0.6664], ["Si", 0.9552, 0.5516, 0.8816], ["Pr", 0.6327, 0.3458, 0.7056], ["Si", 0.0915, 0.0436, 0.8281], ["O", 0.3502, 0.5628, 0.683], ["N", 0.5168, 0.5269, 0.9609], ["O", 0.9792, 0.5028, 0.7479], ["Pr", 0.909, 0.1186, 0.8644], ["Pr", 0.3034, 0.0216, 0.7825], ["O", 0.9238, 0.6958, 0.8118], ["Pr", 0.709, 0.9893, 0.666], ["O", 0.5307, 0.0073, 0.959], ["O", 0.5006, 0.8933, 0.6932], ["Si", 0.4773, 0.0183, 0.7082], ["O", 0.8284, 0.9189, 0.7169], ["Pr", 0.2384, 0.61, 0.7359], ["N", 0.5473, 0.6099, 0.8659], ["Si", 0.6716, 0.2875, 0.8849], ["O", 0.6381, 0.1309, 0.7181], ["Pr", 0.1535, 0.3377, 0.803], ["O", 0.0148, 0.5185, 0.9595], ["O", 0.0895, 0.1342, 0.7223], ["Si", 0.3759, 0.5926, 0.8635], ["Pr", 0.9123, 0.9589, 0.7734], ["N", 0.1514, 0.8146, 0.9548], ["Si", 0.0926, 0.2722, 0.735], ["O", 0.9344, 0.2602, 0.8238], ["Pr", 0.4476, 0.1242, 0.9313], ["Si", 0.9794, 0.0, 0.7017], ["O", 0.0763, 0.3659, 0.7113], ["Si", 0.5777, 0.8072, 0.7787], ["O", 0.0763, 0.6164, 0.9085], ["O", 0.8406, 0.1796, 0.6365], ["O", 0.395, 0.3212, 0.7084], ["O", 0.8967, 0.6698, 0.9351], ["Pr", 0.7062, 0.0055, 0.9289], ["O", 0.8673, 0.1598, 0.9632], ["O", 0.987, 0.6974, 0.865], ["O", 0.7834, 0.6453, 0.6295], ["Si", 0.9444, 0.5691, 0.7215], ["Pr", 0.1608, 0.454, 0.9222], ["N", 0.3018, 0.5372, 0.8316], ["Pr", 0.3075, 0.7972, 0.6621], ["O", 0.2112, 0.3644, 0.6395], ["O", 0.6763, 0.3457, 0.7497], ["N", 0.0841, 0.9308, 0.6947], ["O", 0.5825, 0.3927, 0.8197], ["O", 0.9873, 0.2192, 0.7617], ["Pr", 0.4074, 0.3413, 0.8587], ["N", 0.5291, 0.3032, 0.8947], ["O", 0.5577, 0.7027, 0.9191], ["Si", 0.8677, 0.3577, 0.8326], ["O", 0.6158, 0.3239, 0.959], ["Pr", 0.2535, 0.1666, 0.6752], ["O", 0.3606, 0.1522, 0.633], ["N", 0.2091, 0.7412, 0.8249], ["N", 0.3197, 0.645, 0.6325], ["O", 0.5342, 0.4915, 0.7479], ["Si", 0.4962, 0.1375, 0.6464], ["Pr", 0.3431, 0.926, 0.862], ["Si", 0.0358, 0.656, 0.9417], ["O", 0.1451, 0.3148, 0.9622], ["N", 0.9158, 0.9748, 0.8266], ["Pr", 0.759, 0.2112, 0.7665], ["O", 0.6326, 0.1362, 0.9015], ["Pr", 0.0431, 0.9114, 0.9187], ["O", 0.8231, 0.6139, 0.7257], ["Si", 0.5118, 0.6699, 0.952], ["O", 0.9957, 0.5292, 0.6366], ["N", 0.3321, 0.9471, 0.7291], ["Si", 0.39, 0.3488, 0.7425], ["Si", 0.577, 0.2413, 0.8241], ["O", 0.5644, 0.1484, 0.7965], ["O", 0.2593, 0.993, 0.9013], ["N", 0.4963, 0.5257, 0.6363], ["Si", 0.5801, 0.7581, 0.8852], ["O", 0.1429, 0.8342, 0.6355], ["N", 0.1503, 0.9335, 0.8349], ["Si", 0.0657, 0.7573, 0.8309], ["O", 0.2881, 0.4575, 0.8854], ["O", 0.6423, 0.8187, 0.9648], ["Pr", 0.0015, 0.3641, 0.6645], ["O", 0.6771, 0.8135, 0.6332], ["Si", 0.3498, 0.5291, 0.6494], ["Pr", 0.7419, 0.5297, 0.7788], ["O", 0.6915, 0.9723, 0.7728], ["N", 0.4513, 0.1154, 0.6813], ["O", 0.8357, 0.4038, 0.8027], ["N", 0.8089, 0.4369, 0.8973], ["O", 0.3717, 0.2274, 0.7625], ["N", 0.427, 0.7582, 0.8764], ["Pr", 0.7532, 0.7417, 0.8348], ["O", 0.6319, 0.2894, 0.6368], ["O", 0.8807, 0.4664, 0.6921], ["N", 0.7057, 0.2634, 0.8492]]}, "definitions": "The barrier for holes is the channel's valence edge less the insulator's, and that for electrons is the insulator's conduction edge less the channel's. By our own rule, the glass's valence edge passes over one filled level for every 20 anions, which in oxides usually puts it 0.2 to 0.7 eV under the highest, and with nitrogen can put it further. Its conduction edge passes over up to as many empty levels that are spread over fewer than ten atoms.", "run_times": ["r²SCAN and HSE06 on the channel's crystal in our DFT code (4 atoms): 11 s on 16 vCPUs (Intel Xeon).", "melt, quench and vibrations of the glass with PET-MAD, 6 runs (106 atoms): 2,339 to 2,824 s each on 4 vCPUs (AMD EPYC).", "r²SCAN relaxation of the glass in our DFT code, 6 runs (106 atoms): 173 to 941 s each on 16 vCPUs (AMD EPYC, Intel Xeon).", "levels of the glass in our DFT code, once with HSE06 and twice with dielectric-dependent PBE0, 6 runs (106 atoms): 170 to 222 s each on 16 vCPUs (AMD EPYC).", "melt and quench of the insulator on the channel with PET-MAD, 10 runs (287 atoms): 874 to 1,986 s each on 16 vCPUs (AMD EPYC, Intel Xeon).", "r²SCAN relaxation of the stack in our DFT code, 10 runs (377 atoms): 441 to 868 s each on 16 vCPUs (AMD EPYC)."]}